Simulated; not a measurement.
{"formula": "Cs2NaUBr6", "space_group": "Fm-3m", "property": "relaxed structure and formation energy", "method": {"name": "r²SCAN+U (U = 1 eV on uranium)", "program": "dft", "known_error": "On oxides and halides of Ce and uranium in our tests, it missed measured formation enthalpies by 0.04 eV per atom on average."}, "notes": ["A learned potential took the relaxation's first steps, and DFT finished it. No distortion of lower symmetry was looked for, except any that an order of spins or orbitals brings, so the crystal may be unstable against one.", "The values with spin–orbit coupling rest on a further run, with no atom moved and the spins started along c. All the others leave it out.", "The hull is built from a list of measured and predicted phases of these elements, in the same method. Most of those were relaxed by a learned potential and then loosely by DFT, which in a few left the potential's cell as it was.", "The energies of the metals with a U, and of O₂, F₂ and Cl₂, each have a shift that is fitted to measured formation enthalpies.", "The formation energy is relative to bcc Cs, bcc Na, uranium's fitted energy and solid Br₂.", "The moments on uranium are the spins alone, without the orbital moment, which opposes the spin and is usually as large or larger. The real moments on uranium, and their order, may be quite different, or they may vanish.", "Uranium has no stable isotope, so this crystal is radioactive.", "The formation energy isn't corrected for spin–orbit coupling.", "In our tests on UO₂, CeO₂ and CeF₃, the gap in r²SCAN+U was about 1 to 3 eV too narrow (against the measured gaps in Chen and Kaltsoyannis, J. Phys. Chem. C 126, 11426, 2022; Lukens et al., Chemical Science, 2023; and Itoh et al., Journal of Luminescence, 2009).", "With spin–orbit coupling a gap in r²SCAN+U is usually too narrow, so it needn't be nearer the real one than the gap without.", "r²SCAN+U can choose the wrong magnetic order, or give one to a crystal that really has none."], "caution": "Some of these results are doubtful; see the notes after them.", "structure": {"cell": {"a": 11.56}, "sites": [["Cs", "8c", 0.25, 0.25, 0.25], ["Na", "4a", 0, 0, 0], ["U", "4b", 0.5, 0.5, 0.5], ["Br", "24e", 0.2494, 0, 0]], "relaxed_in": "r²SCAN+U (U = 1 eV on uranium)", "before_relaxation": {"source": "a calculated one from the Alexandria database", "space_group": "Fm-3m", "cell": {"a": 11.679}, "sites": [["Cs", "8c", 0.25, 0.25, 0.25], ["Na", "4a", 0, 0, 0], ["U", "4b", 0.5, 0.5, 0.5], ["Br", "24e", 0.252, 0, 0]]}}, "values": {"formation_energy_eV_per_atom": -1.944, "energy_above_hull_meV_per_atom": 2, "band_gap_eV": 2.5, "gap_is_direct": false, "least_direct_gap_eV": 2.53, "density_g_per_cm3": 4.33, "volume_Å3_per_atom": 38.62, "magnetic_order": "ferromagnetic", "kind_of_order_is_decided_in_this_method": false, "net_moment_μB_per_formula_unit": 3.0, "band_gap_with_spin_orbit_eV": 2.18, "dimensions_of_bonding": 3, "is_polar": false, "nearest_neighbours_Å": {"Na–Br": 2.88, "U–Br": 2.9, "Cs–Br": 4.09}, "neighbours": {"Cs": "12 Br at 4.09 Å [CsBr₁₂ cuboctahedron]", "Na": "6 Br at 2.88 Å [NaBr₆ octahedron]", "U": "6 Br at 2.90 Å [UBr₆ octahedron]", "Br": "1 Na at 2.88 Å, 1 U at 2.90 Å and 4 Cs at 4.09 Å"}, "lowest_mixture_of_other_formulas": [{"formula": "Cs2UBr5", "space_group": "Pnma", "share_of_atoms": 0.8, "formation_energy_eV_per_atom": -1.981, "structure_is_by_analogy": true}, {"formula": "NaBr", "space_group": "Fm-3m", "share_of_atoms": 0.2, "formation_energy_eV_per_atom": -1.807, "structure_is_from": "the Materials Project"}], "energy_above_that_mixture_meV_per_atom": 2}, "notes_on_the_results": {"notes": ["Through its 6 Br, Na shares corners with 6 U. Through its 6 Br, U shares corners with 6 Na. That count leaves out Cs.", "No other structure of this formula was found to lie lower.", "The magnetic order is undecided, since the lowest states are too close to rank with confidence. The spins lie 8.2 Å or more apart and hardly couple, so they would be paramagnetic at all but the lowest temperatures.", "The gap depends on the order: in r²SCAN+U and on the same k-points, another state, with opposed spins and no net moment, has a gap that is 0.07 eV wider.", "Occupations of the f shells' natural orbitals, out of 1 for each spin, with U = 1 eV on uranium: U, majority 1.00 × 3, 0.04 × 3, 0.00 and minority 0.04 × 3, 0.01 × 3, 0.00. These 5f orbitals are found without spin–orbit coupling, which would mix them, so the real states are combinations of them.", "The electrons with a U may settle in several states, and this is the lowest that a search found in this cell.", "The band gap is indirect, from L to Γ. Both edges of the gap belong to the majority spin. The least direct gap within one spin lies at Γ."]}, "run_times": {"relaxation_and_ground_state": ["The learned potential PET-OMat, first guess at the structure, which DFT may not use (10 atoms): 6 s on 4 vCPUs (AMD EPYC).", "r²SCAN+U single point, 8 runs: from 3 s (10 atoms, 16 k-points, light settings) to 34 s (20 atoms, 8 k-points, spin-polarised, light settings) on 4 vCPUs, summing to 2.5 min.", "r²SCAN+U search for the lowest filling of the orbitals, 2 runs (10 atoms, 2×2×2 k-mesh, spin-polarised, light settings): 8 to 11 s each on 4 vCPUs (Intel Xeon).", "r²SCAN+U relaxation (10 atoms, 3×3×3 k-mesh, spin-polarised, 6 steps): 70 s on 4 vCPUs (AMD EPYC).", "r²SCAN+U relaxation, 3 runs (spin-polarised, 2 steps): from 18 s (10 atoms, 128 k-points) to 35 s (20 atoms, 64 k-points) on 16 vCPUs (Intel Xeon), summing to 75 s.", "r²SCAN+U single point with band energies (10 atoms, 128 k-points, bands at 22 k-points, spin-polarised): 15 s on 16 vCPUs (Intel Xeon).", "r²SCAN+U single point with band energies, 2 runs (10 atoms, spin-polarised): 30 s (16 k-points, bands at 10 k-points) and 50 s (128 k-points, bands at 12 k-points) on 4 vCPUs (Intel Xeon).", "r²SCAN+U+SOC single point with band energies, 2 runs (10 atoms, 16 k-points): 45 s (bands at 10 k-points) and 2.0 min (with a search for the band edges over many further k-points) on 16 vCPUs (Intel Xeon).", "Together these used 90 vCPU-minutes."]}}